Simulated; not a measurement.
{"formula": "BiFeO3", "space_group": "R3m", "property": "altermagnetism and spin splitting", "method": {"name": "r²SCAN+U (U = 2.5 eV on Fe)", "program": "dft", "known_error": "Its classing of a given order agreed with a second analysis for all 137 antiferromagnets in our tests, so it is as sure as the calculated order and structure."}, "notes": ["In the calculated order, spins are opposed in all of the Fe–Fe pairs at 4.02 Å and in none at 5.63 Å. The real crystal's pattern can be another.", "The values leave out spin–orbit coupling.", "The remaining notes are on the crystal's structure and ground state.", "A real form can lie above another if it is made at high pressure or temperature. DFT can also misrank two forms, as r²SCAN puts rutile above anatase, and hcp Co above bcc.", "In our tests on oxides, the gap in r²SCAN with a U missed measured ones by 0.5 eV on average, and was about as often too wide as too narrow.", "r²SCAN+U can choose the wrong magnetic order, or give one to a crystal that really has none."], "values": {"is_altermagnet": false, "largest_spin_moment_within_a_sphere_μB": 3.88}, "measured": ["Measured on BiFeO3 (R3c): ordered moment 3.75 μB (for Fe).", "Measured on BiFeO3 (perovskite, R3c): ordered moment 3.7 μB (for Fe, neutron diffraction)."], "structure": {"cell": {"a": 5.626, "c": 7.113}, "sites": [["Bi", "3a", 0, 0, 0], ["Fe", "3a", 0, 0, 0.4245], ["O", "9b", 0.1575, 0.8425, 0.2181]], "relaxed_in": "r²SCAN+U (U = 2.5 eV on Fe)", "starting_structure": "a calculated one from the Materials Project"}, "ground_state": {"method": "r²SCAN+U", "program": "dft", "energy_above_hull_meV_per_atom": 23, "magnetic_order": "antiferromagnetic"}, "notes_on_the_results": {"notes": ["It isn't an altermagnet, since a translation takes one spin's atoms to the other's, which makes the two spins' bands the same at every k-point. None of the orders that were searched is one.", "The remaining notes are on the crystal's structure and ground state.", "Another structure of this formula, a measured one (COD 2102909) in space group R3c, lies 20 meV per atom below the crystal."]}}